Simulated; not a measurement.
{"formula": "ZrNiGa", "space_group": "P-62m", "property": "surface energy and work function", "of": {"face": "(1 1 -2 1)", "terminations": ["NiGa, with Zr at 0.45 Å beneath it as cut", "2 Ni, with 2 Zr at 0.23 Å beneath it as cut"]}, "method": {"name": "r²SCAN on a slab", "program": "dft", "known_error": "In our r²SCAN tests, work functions were 0.2 eV too low on average and up to 0.7 (37 faces of 16 crystals), and five elements' mean surface energies within 21% of measurement; compounds' are untested."}, "notes": ["The slab has no spin, so any moment that Ni would take up at the face is left out.", "The surface stress is rough: in our test on one face of a metal, it went from 0.8 to 1.9 N/m with the mesh and the thickness.", "The cut breaks 15.6 Zr–Ga (2.89 to 2.97 Å), 12.1 Zr–Ni (2.70 to 2.76 Å), 8.7 Ni–Ga (2.47 to 2.58 Å) and 5.2 Zr–Zr (3.44 Å) bonds per nm², for the two new faces together.", "The slab's two sides differ, so its energy and stress are their means, and any pair of numbers is in the order of the terminations.", "The slab is bare and stoichiometric. A learned potential (PET-OMat) chose its cut and starting positions, from which r²SCAN relaxed it, with its middle held. A reconstruction may have been missed, and no other thickness was tried."], "structure": {"cell": {"a": 6.851, "c": 3.442}, "sites": [["Zr", "3f", 0.4032, 0, 0], ["Ni", "1a", 0, 0, 0], ["Ni", "2d", "1/3", "2/3", 0.5], ["Ga", "3g", 0.7416, 0, 0.5]], "relaxed_in": "r²SCAN", "starting_structure": "a calculated one from the Materials Project", "slab": {"atoms": 45, "thickness_A": 12.1, "surface_cell": {"a": 7.67, "b": 7.67, "gamma": 101.4}}}, "values": {"mean_surface_energy_J_per_m2": 1.88, "work_function_eV": [4.38, 4.03], "mean_tensile_surface_stress_averaged_over_directions_N_per_m": 1.9, "outer_atoms_move_out_from_slab_middle_A": [{"Ni": -0.32, "Ga": -0.13}, {"Ni": -0.19}]}, "ground_state": {"method": "r²SCAN", "program": "dft", "energy_above_hull_meV_per_atom": 0, "magnetic_order": "none"}, "run_times": {"this_property": ["The learned potential PET-OMat, first guess at the structure, which DFT may not use (9 atoms): 14 s on 4 vCPUs (Intel Xeon).", "The learned potential PET-OMat, screening and relaxations of candidate slabs, 3 runs (at most 112 atoms): from 21 s (1 face) to 2.9 min (10 faces) on 16 vCPUs (AMD EPYC), summing to 4.1 min.", "r²SCAN relaxation in a fixed cell, 4 runs (cell with vacuum): from 2.8 min (27 atoms, 36 k-points, 5 steps) to 16 min (45 atoms, 25 k-points, 6 steps) on 16 vCPUs, summing to 46 min.", "r²SCAN single point, 5 runs: from 42 s (27 atoms, 64 k-points, cell with vacuum) to 12 min (54 atoms, 64 k-points, cell with vacuum) on 16 vCPUs, summing to 23 min.", "r²SCAN single point, 3 runs (9 atoms): from 64 s (1,216 k-points) to 4.0 min (1,728 k-points) on 4 vCPUs (Intel Xeon), summing to 8.5 min.", "Together these used 20 vCPU-hours.", "These runs were for 4 cuts of its faces together."]}}